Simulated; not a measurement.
{"formula": "Fe(CO3)2", "space_group": "P-3", "property": "electric field gradients and quadrupole couplings", "method": {"name": "r²SCAN+U+rVV10 (U = 2.5 eV on Fe)", "program": "dft", "known_error": "In our tests on 74 crystals, none a known magnet or with a U, 83 quadrupole couplings lay typically 10% from the measured ones, but small ones can be far off, and in four salts with nearly degenerate d orbitals Fe's Mössbauer splittings were mostly 1.6 to 3 times too large."}, "notes": ["The gradients are for atoms at rest. Vzz is the tensor's principal value of largest size. A coupling is the size of eQVzz/h, for the isotope's tabulated quadrupole moment Q (Stone, IAEA, INDC(NDS)-0833, 2021).", "The gradients are those of the magnetic state, whose order, uneven filling of the orbitals or slight distortion can give a site a gradient or an asymmetry that the structure's symmetry forbids. Where it makes a site's atoms differ, the largest is given. An NQR line leaves out the hyperfine field of that order, which would split it.", "The remaining notes are on the crystal's structure and ground state.", "r²SCAN+U+rVV10 can choose the wrong magnetic order, or give one to a crystal that really has none."], "caution": "Some of these results are doubtful; see the notes after them.", "values": {"sites": {"Fe": {"Vzz_1e21_V_per_m2": 0.61, "asymmetry": 0.11}, "C": {"Vzz_1e21_V_per_m2": 2.81, "asymmetry": 0.0}, "O": {"Vzz_1e21_V_per_m2": 10.2, "asymmetry": 0.34, "Vzz_axis": "at 13° to its shortest bond (to C)", "isotope": "17O", "quadrupole_coupling_size_MHz": 6.33, "highest_NQR_line_MHz": 1.86}}}, "structure": {"cell": {"a": 4.655, "c": 4.909}, "sites": [["Fe", "1a", 0, 0, 0], ["C", "2d", "1/3", "2/3", 0.2308], ["O", "6g", 0.0727, 0.381, 0.2312]], "relaxed_in": "r²SCAN+U+rVV10 (U = 2.5 eV on Fe)", "starting_structure": "a calculated one from the Materials Project"}, "ground_state": {"method": "r²SCAN+U+rVV10", "program": "dft", "energy_above_hull_meV_per_atom": 100, "magnetic_order": "antiferromagnetic", "kind_of_order_is_decided_in_this_method": false}, "notes_on_the_results": {"notes": ["By Löwdin's projections, O's p orbital along the axis of Vzz holds 1.46 electrons, and the two across it 1.67 each on average. These counts move charge from anions to cations, so they compare only between sites with like neighbours, and to about 0.03 electron. In our tests such counts followed large changes of a gradient, but not always those of about 10%.", "At Fe and C, a coarser mesh of k-points may change the gradient by up to a quarter, or by 0.04 × 10²¹ V/m² where it is small.", "The remaining notes are on the crystal's structure and ground state.", "The crystal's relaxation moved far from the starting structure.", "The crystal's relaxation began in space group P-1 with 36 atoms in the primitive cell, and ended within 0.03 Å of the higher symmetry of space group P-3.", "The magnetic order is undecided, since the lowest states are too close to rank with confidence.", "The electrons with a U may settle in several states, and this is the lowest that a search found in this cell.", "The ground state's Fermi level lies about 0.4 eV below a gap of about 1.6 eV, with 2 holes between them for every 18 atoms.", "The crystal comes out as a metal with its U, which suits insulators: a U favours moments, and an order of charges or orbitals that would open a gap can be missed."]}, "run_times": {"this_property": ["r²SCAN+U+rVV10 single point with electric field gradients, 2 runs (36 atoms, spin-polarised): 4.1 min (330 k-points) and 4.4 min (168 k-points) on 16 vCPUs (AMD EPYC).", "r²SCAN+U+rVV10 single point (36 atoms, 240 k-points, spin-polarised): 6.6 min on 16 vCPUs (AMD EPYC).", "Together these used 4.0 vCPU-hours."]}}